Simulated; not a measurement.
{"formula": "Ba2ZrSe2S2", "space_group": "I4/mmm", "property": "Raman spectrum", "method": {"name": "harmonic modes at Γ, from force constants by displacements in r²SCAN+rVV10, and Born charges and Raman tensors by perturbation theory in r²SCAN, with Placzek's formula for a powder's areas at 532 nm and 300 K, off resonance", "program": "The DFT code, with our own scripts for the modes, their symmetries and their areas", "known_error": "In our tests on 40 insulators, half of 110 measured Raman lines were met within 1.4%, and nine in ten within 7%; the line of largest area was the one that is measured strongest in 8 of 10 crystals (whose spectra we took from memory), and no efficiency was set against a measured one."}, "notes": ["Strongest means of largest area. Widths aren't calculated, and a narrow line may stand taller."], "caution": "Some of these results are doubtful; see the notes after them.", "structure": {"cell": {"a": 4.973, "c": 16.377}, "sites": [["Ba", "4e", 0, 0, 0.3614], ["Zr", "2a", 0, 0, 0], ["Se", "4e", 0, 0, 0.1654], ["S", "4c", 0, 0.5, 0]], "relaxed_in": "r²SCAN+rVV10", "starting_structure": "a calculated one, made by putting other elements into a structure from the Materials Project or the Crystallography Open Database and relaxing it with the learned potential PET-OMat"}, "values": {"lines_allowed_by_symmetry": 4, "strongest_line_cm-1": 189, "strongest_line_percent_of_area": 90, "strongest_line_efficiency_1e-9_per_cm_per_sr": 1300, "total_efficiency_1e-9_per_cm_per_sr": 1400, "lines": [{"frequency_cm-1": 60, "symmetry": "Eg", "area_percent_of_strongest": 4, "kinetic_energy_and_motion": "Ba 95%"}, {"frequency_cm-1": 89, "symmetry": "Eg", "area_percent_of_strongest": 4, "kinetic_energy_and_motion": "Se 95%"}, {"frequency_cm-1": 106, "symmetry": "A1g", "area_percent_of_strongest": 3, "kinetic_energy_and_motion": "Ba 100%"}, {"frequency_cm-1": 189, "symmetry": "A1g", "area_percent_of_strongest": 100, "kinetic_energy_and_motion": "Se 100%"}], "optical_modes_by_where_symmetry_allows_them": {"Raman": "2A1g + 2Eg", "infrared": "3A2u + 4Eu", "neither Raman nor infrared": "B2u"}, "mean_electronic_permittivity": 6.99}, "ground_state": {"method": "r²SCAN+rVV10", "program": "dft", "energy_above_hull_meV_per_atom": 0, "magnetic_order": "none"}, "notes_on_the_results": {"notes": ["In the vibration at 189 cm⁻¹, with the largest move of an atom taken as 0.1 Å, the first-order changes of length include +0.10 Å for Zr–Se (2.71 Å long) and −0.10 to +0.01 Å for Ba–Se (3.21 to 3.54 Å long, and changing most at 3.21).", "With a least direct gap of only 0.73 eV in r²SCAN+rVV10, the Raman strengths are rough, and in our test a gap of 1.2 eV gave ZnO the wrong strongest line. They grow fast as a gap narrows, so any error in the gap shows in them, and a laser of 2.33 eV that is near the real gap, or above it, gives other strengths, by resonance.", "A separate calculation of its harmonic spectrum, by frozen waves, found no imaginary mode at its own wavevectors.", "The remaining notes are on the crystal's structure and ground state.", "At its size, the gap in r²SCAN+rVV10 is typically 20 to 40% too narrow, by our tests, and can be under half the real one."]}, "run_times": {"this_property": ["r²SCAN+rVV10 finite-difference Γ-point phonons with their ground state (7 atoms, 243 k-points): 64 s on 16 vCPUs (Intel Xeon).", "r²SCAN DFPT permittivity and Born charges with their ground state (7 atoms, 243 k-points, further k-points of its own for the field's response): 50 s on 16 vCPUs (AMD EPYC).", "r²SCAN DFPT Raman tensors and χ⁽²⁾ with their ground state (7 atoms, 5×5×5 k-mesh, 11×11×11 k-mesh for the density and further k-points of its own for the field's response): 5.1 min on 16 vCPUs (Intel Xeon).", "Together these used 1.9 vCPU-hours."]}}